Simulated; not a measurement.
{"formula": "KBa2Al2F11", "space_group": "I4/mmm", "property": "refractive index and optical absorption", "method": {"name": "r²SCAN by independent particles, moved to HSE06's gap, without excitons, local fields, phonons or spin–orbit coupling", "program": "dft", "known_error": "In our tests on 54 crystals with direct gaps over 1.2 eV, it missed the refractive index measured below the gap by 3% on average, while Abbe numbers were about a quarter too high, and absorption near the edge was often only half the measured."}, "notes": ["The onsets rest on HSE06's gap, which is too narrow in such halides, and leave out excitons, which lower a real edge and so take back part of that error. In our tests on five, that gap lay from 1.5 eV under the measured edge of absorption to 0.3 above it.", "The remaining notes are on the crystal's structure and ground state.", "The gap of a halide in r²SCAN is typically 25 to 35% too narrow, by our tests."], "structure": {"cell": {"a": 5.802, "c": 14.756}, "sites": [["K", "2a", 0, 0, 0], ["Ba", "4d", 0, 0.5, 0.25], ["Al", "4e", 0, 0, 0.38], ["F", "2b", 0, 0, 0.5], ["F", "4e", 0, 0, 0.255], ["F", "16m", 0.2199, 0.2199, 0.3738]], "relaxed_in": "r²SCAN", "starting_structure": "a calculated one, made by putting other elements into a structure from the Materials Project or the Crystallography Open Database and relaxing it with the learned potential PET-OMat"}, "values": {"refractive_index_at_long_wavelengths": 1.42, "electronic_permittivity": 2.03, "refractive_index_at_589_nm": 1.43, "birefringence_at_long_wavelengths": 0.003, "birefringence_at_589_nm": 0.003, "abbe_number": 110, "onset_of_direct_absorption_at_1_per_μm_eV": 9.79, "onset_above_band_gap_eV": 0.23, "onset_of_direct_absorption_at_10_per_μm_eV": 10.51, "direct_absorption_at_589_nm_per_μm": 0, "efficiency_of_an_ideal_solar_cell_0.5_μm_thick_by_direct_absorption_percent": 0.0}, "ground_state": {"method": "r²SCAN", "program": "dft", "energy_above_hull_meV_per_atom": 16, "magnetic_order": "none"}, "notes_on_the_results": {"notes": ["Every transition is moved up by 1.30 eV, which makes the least direct gap 9.57 eV, as in HSE06. That is also its band gap, to within 0.02 eV.", "The transition across r²SCAN's least direct gap, at Γ, is forbidden or nearly so: its Kane energy 2|p|²/m is under 0.01 eV. The first transition at that point whose mean Kane energy is 1 eV or more lies 0.20 eV higher.", "Some polarisation reaches 1 per μm at 9.77 eV, and at 9.95 eV all of them do, a spread of 0.18 eV. By axis, it is first reached at 9.77 eV across c and 9.95 eV along c.", "Up to 17 eV, the mean ε₂, smoothed by 0.1 eV, has a peak of 2.2 at 12.6 eV."]}, "run_times": {"this_property": ["HSE06 single point with band energies (16 atoms, 32 k-points, bands at 2 k-points): 9 s on 16 vCPUs (AMD EPYC).", "r²SCAN single point with independent-particle optics (16 atoms, 75 k-points, 129 bands, k·p interpolation between the k-points): 48 s on 4 vCPUs (Intel Xeon).", "r²SCAN single point with independent-particle optics (16 atoms, 75 k-points, 1 k-point for the optics, 52 empty bands): 16 s on 4 vCPUs (AMD EPYC).", "Together these used 6.7 vCPU-minutes."]}}